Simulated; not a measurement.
{"formula": "K3MnIn3Br8", "space_group": "R-3m", "property": "effective masses", "method": {"name": "r²SCAN+U+rVV10 without spin–orbit coupling or phonons, as the bare bands' conductivity masses, averaged over each edge's carriers at 300 K", "program": "The DFT code and BoltzTraP2 26.3.1", "known_error": "We have no test on magnets, whose masses depend strongly on the functional and the U."}, "notes": ["A carrier's mass is the harmonic mean over directions.", "The distance to the next band is the least at one k-point, among the states within 0.1 eV of the edge.", "A density-of-states mass is that of one band with both spins which would hold as many carriers.", "Spin–orbit coupling on its heavy atoms can change the masses markedly.", "The moments are held in their order, which a real crystal may have lost at 300 K. Another order, even of nearly the same energy, can halve or double a heavy mass.", "These masses can depend strongly on the U, and with the same U two codes differed by a quarter in one of our tests. Real carriers in such a crystal may hop as small polarons, which are left out.", "Coordinates of k are in the reciprocal axes of the conventional cell.", "The remaining notes are on the crystal's structure and ground state.", "In our tests on five chlorides and bromides, the gap in r²SCAN with a U was up to 1.5 eV too narrow.", "r²SCAN+U+rVV10 can choose the wrong magnetic order, or give one to a crystal that really has none."], "caution": "The crystal's structure or ground state is in some doubt; see the notes after the results.", "structure": {"cell": {"a": 9.202, "c": 22.321}, "sites": [["K", "9d", 0.5, 0, 0.5], ["Mn", "3a", 0, 0, 0], ["In", "9e", 0.5, 0, 0], ["Br", "6c", 0, 0, 0.2478], ["Br", "18h", 0.1401, 0.8599, 0.0709]], "relaxed_in": "r²SCAN+U+rVV10 (U = 1.7 eV on Mn)", "starting_structure": "a calculated one from the Alexandria database"}, "values": {"electron_mass_mₑ": 0.65, "electron_masses_by_direction_mₑ": {"in the ab plane": 0.48, "along c": 2.4}, "electron_density_of_states_mass_mₑ": 0.55, "effective_density_of_conduction_states_at_300_K_per_cm3": 1e+19, "conduction_bottom_at": "zone-boundary point k = (0, 0, 1.5)", "distance_to_the_next_conduction_band_of_its_spin_eV": 0.37, "distance_to_the_conduction_bottom_of_the_other_spin_eV": 0.04, "hole_mass_mₑ": 1.8, "hole_masses_by_direction_mₑ": {"in the ab plane": 1.3, "along c": 8.6}, "hole_density_of_states_mass_mₑ": 4.9, "effective_density_of_valence_states_at_300_K_per_cm3": 2.7e+20, "valence_top_at": "zone-boundary point k = (0.5, 0, 0.5)", "distance_to_the_next_valence_band_of_its_spin_eV": 0.0, "distance_to_the_valence_top_of_the_other_spin_eV": 0.01}, "ground_state": {"method": "r²SCAN+U+rVV10", "program": "dft", "energy_above_hull_meV_per_atom": 61, "magnetic_order": "ferromagnetic", "kind_of_order_is_decided_in_this_method": false}, "notes_on_the_results": {"notes": ["The remaining notes are on the crystal's structure and ground state.", "The magnetic order is undecided, since the lowest states are too close to rank with confidence. The spins lie 9.1 Å or more apart and hardly couple, so they would be paramagnetic at all but the lowest temperatures."]}, "run_times": {"this_property": ["r²SCAN+U+rVV10 single point with band energies, 6 runs (15 atoms, 4×4×4 k-mesh, spin-polarised): from 17 s (bands at 16 k-points) to 86 s (bands at 320 k-points) on 16 vCPUs (Intel Xeon), summing to 5.7 min.", "BoltzTraP2, band interpolation and Boltzmann transport (15 atoms, 10 bands, 616 irreducible k-points): 5 s on 4 vCPUs (AMD EPYC).", "Together these used 92 vCPU-minutes."]}}